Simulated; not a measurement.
{"formula": "SrMgN", "space_group": "Cmcm", "property": "Bader charges", "method": {"name": "r²SCAN+rVV10, with Bader's analysis of the density", "program": "our DFT code", "known_error": "In our tests on over 100 crystals, our DFT code's and VASP's mean charges of an element differed by 0.01 e in the median, and by about 0.3 e at most, in perchlorates, where our DFT code's match a calculation with all the electrons."}, "notes": ["A Bader charge is not an oxidation state: in a salt it's usually smaller, and in an alloy it also counts how the atoms share the space.", "Our own script averages the atoms' charges, and gives any maximum of the density on a bond between two like atoms of a non-metal or metalloid to those atoms.", "Electrons between the atoms, as in an electride, count as an atom's unless the density has a maximum there."], "values": {"mean_charges_e": {"Sr": 0.76, "Mg": 1.64, "N": -2.4}, "mean_basin_volumes_Å3": {"Sr": 37.2, "Mg": 5.8, "N": 24.0}}, "structure": {"cell": {"a": 3.532, "b": 18.542, "c": 4.091}, "sites": [["Sr", "4c", 0, 0.1011, 0.25], ["Mg", "4c", 0, 0.2682, 0.25], ["N", "4c", 0, 0.6982, 0.25]], "relaxed_in": "r²SCAN+rVV10", "starting_structure": "a calculated one from the Alexandria database"}, "ground_state": {"method": "r²SCAN+rVV10", "program": "our DFT code", "energy_above_hull_meV_per_atom": 22, "magnetic_order": "none"}, "run_times": {"this_property": ["Our DFT code, r²SCAN+rVV10 single point with Bader charges (6 atoms, 640 k-points): 17 s on 4 vCPUs (AMD EPYC)."]}}